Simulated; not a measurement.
{"formula": "ZrW2", "space_group": "Fd-3m", "property": "surface energy and work function", "of": {"face": "(1 1 1)", "terminations": ["W, with Zr at 0.55 Å beneath it as cut", "Zr, with 3 W at 1.65 Å beneath it as cut"]}, "method": {"name": "r²SCAN on a slab", "program": "dft", "known_error": "In our r²SCAN tests, work functions were 0.2 eV too low on average and up to 0.7 (37 faces of 16 crystals), and five elements' mean surface energies within 21% of measurement; compounds' are untested."}, "notes": ["The surface stress is rough: in our test on one face of a metal, it went from 0.8 to 1.9 N/m with the mesh and the thickness.", "The cut breaks 35.7 Zr–W (3.16 Å), 11.9 W–W (2.70 Å) and 11.9 Zr–Zr (3.30 Å) bonds per nm², for the two new faces together.", "The slab's two sides differ, so its energy and stress are their means, and any pair of numbers is in the order of the terminations.", "The slab is bare and stoichiometric. A learned potential (PET-OMat) chose its cut and starting positions, from which r²SCAN relaxed it, with its middle held. A reconstruction may have been missed, and no other thickness was tried.", "The values leave out spin–orbit coupling."], "caution": "The crystal's structure or ground state is in some doubt; see the notes after the results.", "values": {"mean_surface_energy_J_per_m2": 3.25, "work_function_eV": [3.22, 2.77], "mean_tensile_surface_stress_averaged_over_directions_N_per_m": 1.9, "outer_atoms_move_out_from_slab_middle_A": [{"W": -0.24}, {"Zr": -0.26}]}, "structure": {"origin_choice": 2, "cell": {"a": 7.632}, "sites": [["Zr", "8a", 0.125, 0.125, 0.125], ["W", "16d", 0.5, 0.5, 0.5]], "relaxed_in": "r²SCAN", "starting_structure": "a measured one from the Crystallography Open Database", "slab": {"atoms": 24, "thickness_A": 17.6, "surface_cell": {"a": 5.4, "b": 5.4, "gamma": 120.0}}}, "ground_state": {"method": "r²SCAN", "program": "dft", "energy_above_hull_meV_per_atom": 0, "magnetic_order": "none"}, "notes_on_the_results": {"notes": ["Another cut of this face gives 3.26 J/m².", "The remaining notes are on the crystal's structure and ground state.", "Learned potentials relaxed some other structures of this formula and put them higher, and DFT didn't calculate them, so one may still be lower."]}, "run_times": {"this_property": ["The learned potential PET-OMat, first guess at the structure, which DFT may not use (6 atoms): 8 s on 4 vCPUs (Intel Xeon).", "The learned potential PET-OMat, screening and relaxations of candidate slabs, 4 runs (at most 112 atoms): from 29 s (1 face) to 2.5 min (7 faces) on 16 vCPUs, summing to 4.9 min.", "r²SCAN relaxation in a fixed cell, 5 runs (cell with vacuum): from 37 s (24 atoms, 49 k-points, 7 steps) to 3.0 min (60 atoms, 20 k-points, 6 steps) on 16 vCPUs (AMD EPYC), summing to 7.0 min.", "r²SCAN relaxation in a fixed cell (30 atoms, 35 k-points, cell with vacuum, 6 steps): 5 s on one H100 GPU.", "r²SCAN single point, 7 runs: from 30 s (24 atoms, 121 k-points, cell with vacuum) to 4.3 min (60 atoms, 48 k-points, cell with vacuum) on 16 vCPUs (AMD EPYC), summing to 9.8 min.", "r²SCAN single point, 5 runs: from 27 s (6 atoms, 1,815 k-points) to 3.7 min (12 atoms, 990 k-points) on 4 vCPUs, summing to 9.2 min.", "Together these used 6.4 vCPU-hours and 5 s of an H100.", "These runs were for 6 cuts of its faces together."]}}